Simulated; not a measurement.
{"formula": "Y3AgGa12", "space_group": "P4/mmm", "property": "Bader charges", "method": {"name": "r²SCAN, with Bader's analysis of the density", "program": "our DFT code", "known_error": "In our tests on over 100 crystals, our DFT code's and VASP's mean charges of an element differed by 0.01 e in the median, and by about 0.3 e at most, in perchlorates, where our DFT code's match a calculation with all the electrons."}, "notes": ["Sites are numbered by element in the order of the structure's list, and are given only where an element's atoms differ by 0.05 e or more.", "A Bader charge is not an oxidation state: in a salt it's usually smaller, and in an alloy it also counts how the atoms share the space.", "Our own script averages the atoms' charges, and gives any maximum of the density on a bond between two like atoms of a non-metal or metalloid to those atoms.", "Electrons between the atoms, as in an electride, count as an atom's unless the density has a maximum there."], "structure": {"cell": {"a": 4.194, "c": 17.123}, "sites": [["Y", "1a", 0, 0, 0], ["Y", "2g", 0, 0, 0.2576], ["Ag", "1b", 0, 0, 0.5], ["Ga", "1c", 0.5, 0.5, 0], ["Ga", "1d", 0.5, 0.5, 0.5], ["Ga", "2h", 0.5, 0.5, 0.2367], ["Ga", "4i", 0, 0.5, 0.1275], ["Ga", "4i", 0, 0.5, 0.3881]], "relaxed_in": "r²SCAN", "starting_structure": "a calculated one from the Alexandria database"}, "values": {"mean_charges_e": {"Y": 1.51, "Ag": -0.24, "Ga": -0.36}, "charges_of_unlike_sites_e": {"Ga1": -0.46, "Ga2": -0.13, "Ga3": -0.56, "Ga4": -0.48, "Ga5": -0.16}, "mean_basin_volumes_Å3": {"Y": 15.4, "Ag": 18.2, "Ga": 19.7}}, "ground_state": {"method": "r²SCAN", "program": "our DFT code", "energy_above_hull_meV_per_atom": 85, "magnetic_order": "none"}, "run_times": {"this_property": ["Our DFT code, r²SCAN single point with Bader charges (16 atoms, 726 k-points): 24 s on 16 vCPUs (Intel Xeon)."]}}